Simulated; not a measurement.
{"formula": "Rb3Tl2AgCl6", "space_group": "C2/m", "property": "relaxed structure and formation energy", "method": {"name": "r²SCAN+rVV10", "program": "our DFT code"}, "notes": ["The values with spin–orbit coupling rest on a further run, with no atom moved. All the others leave it out. In our tests on six compounds, our DFT code and VASP differed by 0.01 eV per atom on average in the coupling's effect on the formation energy.", "The hull is built from a list of measured and predicted phases of these elements, in the same method. Most of those were relaxed by a learned potential and then loosely by DFT, which in a few left the potential's cell as it was.", "In our tests the cohesive energies of 22 transition metals missed by 0.4 eV per atom on average, and a compound carries its elements' errors in proportion.", "Without spin–orbit coupling, which lowers free atoms of Tl, Pb, Bi and Po, the cohesive energy is too high.", "A label such as Rb1 counts that element's sites, in the structure's order.", "The formation energy is relative to bcc Rb, hcp Tl, fcc Ag and Cl₂ molecules.", "Our list of phases has no other structure of this formula, so none was compared.", "r²SCAN+rVV10 puts Cu's and Ag's filled d levels too high, so such a compound's gap is typically 1 to 2 eV too narrow, and can close.", "With spin–orbit coupling a gap in r²SCAN+rVV10 is usually too narrow, so it needn't be nearer the real one than the gap without."], "caution": "Some of these results are doubtful; see the notes after them.", "structure": {"cell": {"a": 7.821, "b": 13.489, "c": 7.54, "beta": 110.35}, "sites": [["Rb", "2a", 0, 0, 0], ["Rb", "4g", 0, 0.3251, 0], ["Tl", "4h", 0, 0.1635, 0.5], ["Ag", "2d", 0, 0.5, 0.5], ["Cl", "4i", 0.2733, 0, 0.7336], ["Cl", "8j", 0.2738, 0.1526, 0.2756]], "relaxed_in": "r²SCAN+rVV10", "before_relaxation": {"source": "a calculated one from the Alexandria database", "space_group": "C2/m", "cell": {"a": 7.956, "b": 14.087, "c": 7.78, "beta": 108.78}, "sites": [["Rb", "2a", 0, 0, 0], ["Rb", "4g", 0, 0.3363, 0], ["Tl", "4h", 0, 0.1758, 0.5], ["Ag", "2d", 0, 0.5, 0.5], ["Cl", "4i", 0.2977, 0, 0.6947], ["Cl", "8j", 0.2452, 0.1668, 0.2489]]}}, "values": {"formation_energy_eV_per_atom": -1.61, "energy_above_hull_meV_per_atom": 53, "cohesive_energy_eV_per_atom": 3.13, "band_gap_eV": 3.74, "gap_is_direct": false, "least_direct_gap_eV": 3.78, "density_g_per_cm3": 4.39, "volume_Å3_per_atom": 31.08, "magnetic_order": "none", "formation_energy_with_spin_orbit_eV_per_atom": -1.579, "band_gap_with_spin_orbit_eV": 3.54, "least_direct_gap_with_spin_orbit_eV": 3.57, "dimensions_of_bonding": 3, "is_polar": false, "nearest_neighbours_Å": {"Ag–Cl": 2.85, "Tl–Cl": 3.15, "Rb–Cl": 3.17}, "neighbours": {"Rb1": "6 Cl (4 at 3.17 and 2 at 3.40 Å) [RbCl₆ octahedron, angles 81 to 99°]", "Rb2": "6 Cl (2 at 3.18, 2 at 3.20 and 2 at 3.35 Å) [RbCl₆ octahedron, angles 80 to 95°]", "Tl": "6 Cl (2 at 3.15, 2 at 3.16 and 2 at 3.17 Å) [TlCl₆ octahedron, angles 77 to 97°]", "Ag": "6 Cl (4 at 2.85 and 2 at 2.90 Å) [AgCl₆ octahedron]", "Cl1": "1 Ag at 2.90 Å, 2 Tl at 3.15 Å and 3 Rb (2 at 3.20 and 1 at 3.40 Å)", "Cl2": "1 Ag at 2.85 Å, 2 Tl at 3.16 and 3.17 Å and 3 Rb (1 at 3.17, 1 at 3.18 and 1 at 3.35 Å)"}, "lowest_mixture_of_other_formulas": [{"formula": "Rb2AgCl3", "space_group": "Pnma", "share_of_atoms": 0.5, "formation_energy_eV_per_atom": -1.755, "structure_is_from": "the Materials Project"}, {"formula": "TlCl", "space_group": "Pm-3m", "share_of_atoms": 0.333, "formation_energy_eV_per_atom": -1.214, "structure_is_from": "the Materials Project"}, {"formula": "RbCl", "space_group": "Pm-3m", "share_of_atoms": 0.167, "formation_energy_eV_per_atom": -2.282, "structure_is_from": "the Materials Project"}], "energy_above_that_mixture_meV_per_atom": 53}, "notes_on_the_results": {"notes": ["DFT reaches this structure both by itself and after a learned potential has taken the relaxation's first steps. No distortion of lower symmetry was looked for, except any that an order of spins or orbitals brings, so the crystal may be unstable against one.", "The crystal's relaxation moved far from the starting structure.", "Through its 6 Cl, Tl shares edges with 3 Tl and 3 Ag. Through its 6 Cl, Ag shares edges with 6 Tl. That count leaves out Rb.", "The RbCl in the mixture lies 5 meV per atom below its usual form, which is in space group Fm-3m (COD 9009736).", "No moments survive from a start with parallel spins.", "The band gap is indirect, from a point near k = (0.44, 0, −0.24) to the zone-boundary point k = (0, 0, 0.5). The least direct gap lies at the zone-boundary point k = (0, 0, 0.5). Here k is in the reciprocal axes of the conventional cell."], "on_the_method": {"known_error": "On compounds with a large volume per atom in our tests, it missed measured formation enthalpies by 0.06 eV per atom and volumes by 1.7% on average. Its competing phases and elements may have used any of our builds. Put on one zero, their energies agreed within 0.13 meV per atom in nine of ten, but about one magnetic run in fifty ended in another state."}}, "run_times": {"relaxation_and_ground_state": ["The learned potential PET-MAD, first guess at the structure, which DFT may not use (12 atoms): 11 s on 4 vCPUs (AMD EPYC).", "Our DFT code, r²SCAN+rVV10 single point, 3 runs (12 atoms, 3×3×3 k-mesh): from 10 s to 21 s (spin-polarised) on 4 vCPUs (Intel Xeon), summing to 50 s.", "Our DFT code, r²SCAN+rVV10 relaxation, 3 runs (12 atoms): from 7 s (3×3×3 k-mesh, 6 steps) to 12 s (5×5×5 k-mesh, 2 steps) on 16 vCPUs (Intel Xeon), summing to 26 s.", "Our DFT code, r²SCAN+rVV10 single point with band energies, 2 runs (12 atoms, 3×3×3 k-mesh): 5 s (bands at 36 k-points) and 7 s (bands at 81 k-points) on 16 vCPUs (Intel Xeon).", "Our DFT code, r²SCAN+rVV10+SOC single point with band energies, 2 runs (12 atoms, 3×3×3 k-mesh): 8 s (with a search for the band edges over many further k-points) and 9 s (bands at 13 k-points) on 16 vCPUs (Intel Xeon).", "Together these used 19 vCPU-minutes."]}}